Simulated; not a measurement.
{"step": "SiFI3* → SiI3* + F*", "face": "Mo₃Si(110)", "about": "Part of a network of reactions for the thermal atomic layer deposition of Mo3Si on itself. The slab was cut from the crystal at rev-vdW-DF2's lattice (a = 4.891 Å), and is 6.7 Å thick, with its lowest 44% of atoms held and Si outermost. In rev-vdW-DF2 it had the lowest surface energy of 15 endings of 5 low-index faces that aren't polar, each in its smallest cell, at chemical potentials midway between those of the film's equilibria with its two neighbouring solids. In rev-vdW-DF2's tests of this slab with Cl, CO and an adatom, a finer k-mesh than the energies' moved an energy of adsorption by up to 0.008 eV (0.5%), a wider cell (where the site was the same) by 0.005 eV (0.3%), and more held layers by 0.05 eV (3.1%), where the percentages are of those energies' mean size.", "method": "Plane-wave PAW DFT in our DFT code. rev-vdW-DF2 made the structures and vibrations, from starts that learned potentials proposed, and r²SCAN+rVV10, optB88-vdW and RPBE are single points on those structures. optB88-vdW is close kin to rev-vdW-DF2, so their agreement shows little, and RPBE has no dispersion, so it binds large fragments too weakly. A star marks what is adsorbed. Each fragment is alone in its cell on a clean face, where a film that grows is crowded and rough. Energies are electronic, with no zero-point energy unless they say so. The slab is Mo48Si24, with its lowest 32 atoms held, in a cell of 1.35 nm² by 25 Å, with a dipole correction. Its k-mesh is 2×2 shifted for structures and 3×3 shifted for energies, which are extrapolated from a Gaussian smearing of 0.2 eV. Each energy had a search for lower electronic states. rev-vdW-DF2's also tested for a magnet, and the other methods have spin only where it found one. Wavenumbers are with the slab held still, so by the reduced mass the stretch of a bond to one of its atoms is too low, by up to about half where that atom is much the lighter. Reactants and products are each at their lowest found, and apart, from runs that aren't among those timed here. For a metal complex that any cycle doses, a whole silane, H2, O2, O3 and N2O, that is only among the forms in which it lands from the gas. Free molecules and solids were relaxed in rev-vdW-DF2 too, in cells and meshes of their own, and each method has one cutoff for them and the slab. Atoms count as bonded within 1.22 times the sum of their covalent radii plus 0.1 Å, and hollows of different stacking aren't told apart.", "search": "The learned potential PET-MAD began 36 scans and 80 guesses with the bonds half made, and refined the lowest, which it also tried at 24 other places. Another learned potential climbed from 32 copies of the lowest tops. DFT tried 1 of the lowest paths, and a lower one may exist. Moves between sites and conformers are taken to be faster than the step. One calculator jumped between all these structures, which is the likely cause of any warning on its trajectory's energy.", "known_errors": ["Against 15 barriers of small molecules on Ru, Rh, Ir and NiAl, derived from measurements (three are those of functionals that match molecular beams, one of them RPBE), the mean absolute error was 0.41 eV (46% of the mean size) in rev-vdW-DF2, 0.50 (55%) in r²SCAN+rVV10, 0.35 (39%) in optB88-vdW and 0.16 (18%) in RPBE. On average rev-vdW-DF2 put the 7 from the gas 0.56 eV (77%) too low, the 5 splittings on the surface 0.29 eV (31%) too low and the 3 recombinations 0.28 eV (22%) too high. In rev-vdW-DF2, 29 differences between them of over 0.2 eV (0.87 on average) were 58% off, and 86% had the right sign. So rev-vdW-DF2 missed our pass mark (0.2 eV and 25%, with differences under 50% off and 85% right in sign). RPBE met it. Trends between faces are barely tested. No measured case had a halogen, a precursor or a large ligand, or was on Mo or a silicide.", "A random 162 steps were searched again on PET-MAD alone, about three times as hard and from another seed. In rev-vdW-DF2 its top was over 0.1 eV lower (about 14% of a typical barrier) in 24, and that much higher in 11. Only 10 of the lower ones were converged saddles that lead to the products, and those were at most 0.5 eV lower.", "As a test of the program alone, VASP made r²SCAN+rVV10 single points on the same structures for 1099 steps of smaller fragments without spin. Its barriers differed from our DFT code's by a mean 0.004 eV (0.6% of their mean size), and by at most 0.03."], "outcome": "The top is a saddle that was converged on DFT's forces, with a negative curvature along its mode. DFT relaxations from its two sides gave the structures before and after it. Those could stop at 0.05 eV/Å, so either may be a shelf and no true minimum.", "top_above_the_reactants_eV": {"rev-vdW-DF2": 1.62, "r²SCAN+rVV10": 1.83, "optB88-vdW": 1.54, "RPBE": 1.48, "range": "0.35 eV, 22% of their mean size (0.29 eV without RPBE)"}, "top_above_the_free_molecule_eV": {"rev-vdW-DF2": -0.74, "r²SCAN+rVV10": -0.45, "optB88-vdW": -0.82, "RPBE": 0.69, "range": "1.51 eV, 224% of their mean size (0.37 eV without RPBE)", "signs": "differ, but only by RPBE's"}, "reaction_energy_eV": {"rev-vdW-DF2": -0.02, "r²SCAN+rVV10": 0.04, "optB88-vdW": -0.05, "RPBE": -0.3, "range": "0.34 eV, 332% of their mean size (0.09 eV without RPBE)", "signs": "differ"}, "rates": {"about": "By transition-state theory, at kT/h over the highest in free energy of the top and the two sides, with no tunnelling, diffusion or count of equivalent paths. Where two fragments meet, a constant is per site, and is to be multiplied by both coverages. The adsorbate's atoms vibrate harmonically on a rigid slab, with imaginary modes and those under 50 cm⁻¹ raised to that, which understates the entropy of what is loosely bound.", "°C": [200, 300, 400], "forward": {"rev-vdW-DF2_zero_point_change_to_the_top_eV": -0.04, "rev-vdW-DF2_prefactor_over_the_top_at_300_°C_per_s": "1.2e+13", "log10_rate_constant_per_s": {"rev-vdW-DF2": [-3.8, -0.8, 1.3], "r²SCAN+rVV10": [-6.1, -2.7, -0.3], "optB88-vdW": [-2.9, -0.1, 1.9], "RPBE": [-2.3, 0.4, 2.4], "range": [3.8, 3.1, 2.7], "range_without_RPBE": [3.2, 2.6, 2.2]}}, "backward": {"rev-vdW-DF2_zero_point_change_to_the_top_eV": -0.03, "rev-vdW-DF2_prefactor_over_the_top_at_300_°C_per_s": "5.9e+12", "log10_rate_constant_per_s": {"rev-vdW-DF2": [-4.5, -1.4, 0.7], "r²SCAN+rVV10": [-6.1, -2.8, -0.4], "optB88-vdW": [-3.9, -0.9, 1.1], "RPBE": [-5.9, -2.6, -0.3], "range": [2.2, 1.9, 1.5], "range_without_RPBE": [2.2, 1.9, 1.5]}}, "from_the_gas": {"about": "Of an ideal gas that is trapped at every collision, and then either leaves or takes this step, on 15 sites a nm².", "collisions_per_site_and_s_at_10_Pa": [3900.0, 3500.0, 3300.0], "log10_chance_per_collision": {"rev-vdW-DF2": [0.0, 0.0, 0.0], "r²SCAN+rVV10": [-0.3, -0.7, -1.0], "optB88-vdW": [0.0, 0.0, 0.0], "RPBE": [-12.0, -10.6, -9.5], "range": [12.0, 10.6, 9.5], "range_without_RPBE": [0.3, 0.7, 1.0]}}}, "in_rev-vdW-DF2": {"apart": {"SiFI3*": "Si to 1 Si; I to 1 Mo (×3)", "F*": "F to 1 Si", "SiI3*": "Si to 1 Mo; I to 1 Mo (×2)"}, "along_the_path": {"before": {"eV_against_the_top_on_the_structures_mesh": -1.62, "parting_F1–Si2_Å": 1.62, "bonded": "Si to 1 Si; I to 1 Mo (×3)"}, "top": {"eV_against_the_top_on_the_structures_mesh": 0.0, "parting_F1–Si2_Å": 2.54, "bonded": "F to 1 Mo; Si to 1 Si; I to 1 Mo (×2)"}, "after": {"eV_against_the_top_on_the_structures_mesh": -0.15, "parting_F1–Si2_Å": 3.75, "bonded": "F to 1 Mo; Si to 1 Si; I to 1 Mo (×2)"}}, "at_the_top": {"bonds_to_the_slab_Å": {"F1–Mo(s)": [2.03], "Si2–Si(s)": [2.5], "I3–Mo(s)": [2.91], "I4–Mo(s)": [2.91]}, "own_bonds_Å": {"Si2–I3": 2.76, "Si2–I4": 2.76, "Si2–I5": 2.5}, "bader_charge_e": -0.91, "bader_charges_e": {"F1": -0.71, "Si2": 0.82, "I3": -0.34, "I4": -0.34, "I5": -0.34}, "work_function_eV": {"clean": 4.7, "with_it": 5.04}, "d_band_centre_of_the_bonded_atoms_when_clean_eV": -0.28, "largest_move_of_a_slab_atom_Å": 0.25, "wavenumbers_cm-1": "130i 27 32 38 38 65 71 83 94 96 137 149 199 351 386", "structure_Å": "F1 0.00 0.00 1.52; Si2 -1.40 -1.98 2.25; I3 -4.13 -1.63 2.39; I4 -0.16 -4.44 2.39; I5 -0.78 -1.11 4.52; Mo(s) 0.30 0.42 -0.44; Si(s) -2.03 -2.87 0.00; Mo(s) -4.44 -2.04 -0.48; Mo(s) -0.44 -4.87 -0.48"}}, "run_times": ["a search for a fragment's poses with the learned potential PET-MAD (77 atoms): 806 s on 16 vCPUs (AMD EPYC).", "a search for a step's saddles with the learned potential PET-MAD (77 atoms): 2,653 s on 16 vCPUs (AMD EPYC).", "rev-vdW-DF2 search for a saddle and its ends in our DFT code, with the learned potential PET-MAD choosing the steps (77 atoms): 532 s on 16 vCPUs (AMD EPYC).", "rev-vdW-DF2 relaxation of a slab in our DFT code (72 atoms): 31 s on 16 vCPUs (AMD EPYC).", "rev-vdW-DF2 single point on a slab in our DFT code, with a search for lower electronic states, 3 runs (72 to 77 atoms): 15 to 632 s each on 16 vCPUs (AMD EPYC, Intel Xeon).", "r²SCAN+rVV10 single point on a slab in our DFT code, with a search for lower electronic states, 2 runs (72 to 77 atoms): 108 to 158 s each on 16 vCPUs (AMD EPYC).", "optB88-vdW single point on a slab in our DFT code, with a search for lower electronic states, 2 runs (72 to 77 atoms): 43 to 47 s each on 16 vCPUs (AMD EPYC).", "RPBE single point on a slab in our DFT code, with a search for lower electronic states, 2 runs (72 to 77 atoms): 35 to 39 s each on 16 vCPUs (AMD EPYC).", "searches for saddles and their ends with a learned potential, and not DFT (77 atoms): 25 s on one shared H100.", "rev-vdW-DF2 force constants of an adsorbate by finite differences in our DFT code (77 atoms): 759 s on 16 vCPUs (Intel Xeon)."]}